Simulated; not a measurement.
{"formula": "Cu3ScO6", "space_group": "Cmmm", "property": "effective masses", "method": {"name": "r²SCAN without spin–orbit coupling or phonons, as the bare bands' conductivity masses, averaged over each edge's carriers at 300 K", "program": "The DFT code and BoltzTraP2 26.3.1", "known_error": "We have no test on magnets, whose masses depend strongly on the functional."}, "notes": ["A carrier's mass is the harmonic mean over directions.", "The distance to the next band is the least at one k-point, among the states within 0.1 eV of the edge.", "The moments are held in their order, which a real crystal may have lost at 300 K. Another order, even of nearly the same energy, can halve or double a heavy mass.", "The remaining notes are on the crystal's structure and ground state.", "r²SCAN can choose the wrong magnetic order, or give one to a crystal that really has none."], "caution": "Some of these results are doubtful; see the notes after them.", "values": {"electron_mass_mₑ": 2.6, "electron_masses_by_direction_mₑ": {"along c": 1.1, "along b": 5.4, "along a": 9.3}, "electron_density_of_states_mass_mₑ": 11, "effective_density_of_conduction_states_at_300_K_per_cm3": 9e+20, "distance_to_the_next_conduction_band_of_its_spin_eV": 0.0, "hole_mass_mₑ": 1.8, "hole_masses_by_direction_mₑ": {"along c": 1.3, "along a": 1.8, "along b": 2.7}, "hole_density_of_states_mass_mₑ": 5.2, "effective_density_of_valence_states_at_300_K_per_cm3": 3e+20, "distance_to_the_next_valence_band_of_its_spin_eV": 0.23}, "structure": {"cell": {"a": 6.753, "b": 9.57, "c": 3.137}, "sites": [["Cu", "2a", 0, 0, 0], ["Cu", "4f", 0.25, 0.25, 0.5], ["Sc", "2b", 0.5, 0, 0], ["O", "4j", 0, 0.3525, 0.5], ["O", "8p", 0.1984, 0.1263, 0]], "relaxed_in": "r²SCAN", "starting_structure": "a calculated one from the Alexandria database"}, "ground_state": {"method": "r²SCAN", "program": "dft", "energy_above_hull_meV_per_atom": 51, "magnetic_order": "antiferromagnetic"}, "notes_on_the_results": {"notes": ["The gap of these bands, 0.47 eV, is well under HSE06's, 1.81, but HSE06 can overstate the gaps of such compounds, so either may be the nearer.", "The real crystal may be a metal, without these band edges.", "The magnetic cell is twice as large as the crystal's primitive cell. That folds the bands, so the next band can be the same one, brought from another wavevector.", "The remaining notes are on the crystal's structure and ground state.", "Without a U, the gap in r²SCAN of a compound with moments on an open d shell can be several times too narrow."]}, "run_times": {"this_property": ["r²SCAN single point with band energies, 7 runs (20 atoms, 192 k-points, spin-polarised): from 9 s (bands at 18 k-points) to 31 s (bands at 320 k-points) on 16 vCPUs (AMD EPYC), summing to 2.2 min.", "BoltzTraP2, band interpolation and Boltzmann transport (20 atoms, 12 bands, 569 irreducible k-points): 36 s on 4 vCPUs (AMD EPYC).", "Together these used 38 vCPU-minutes."]}}